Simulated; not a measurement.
{"formula": "KTl2In3Cl6", "space_group": "C2/m", "property": "electric field gradients and quadrupole couplings", "method": {"name": "r²SCAN+rVV10", "program": "dft", "known_error": "In our tests on 74 crystals, 83 quadrupole couplings of various elements lay typically 10% from the measured ones, and within 25% four times in five, though small ones can be far off."}, "notes": ["The gradients are for atoms at rest. Vzz is the tensor's principal value of largest size. A coupling is the size of eQVzz/h, for the isotope's tabulated quadrupole moment Q (Stone, IAEA, INDC(NDS)-0833, 2021). A site's number counts its element's sites in the structure's order.", "Spin–orbit coupling is left out, which can move the gradients at and beside Tl and In. In our tests it moved some heavy elements' by next to nothing, and Bi's in Bi₂Se₃ by over half.", "We haven't compared a gradient at Tl with measurement, so the known error doesn't cover it.", "The remaining notes are on the crystal's structure and ground state.", "Without spin–orbit coupling, the gap in r²SCAN+rVV10 of a halide of Tl or Pb is typically about 10% too narrow.", "With spin–orbit coupling a gap in r²SCAN+rVV10 is usually too narrow, so it needn't be nearer the real one than the gap without."], "values": {"sites": {"K": {"Vzz_1e21_V_per_m2": 0.62, "asymmetry": 0.29, "isotope": "39K", "quadrupole_coupling_size_MHz": 0.9, "highest_NQR_line_MHz": 0.457}, "Tl": {"Vzz_1e21_V_per_m2": -1.97, "asymmetry": 0.04}, "In1": {"Vzz_1e21_V_per_m2": -1.08, "asymmetry": 0.47, "isotope": "115In", "quadrupole_coupling_size_MHz": 20.2, "highest_NQR_line_MHz": 3.3}, "In2": {"Vzz_1e21_V_per_m2": 0.51, "asymmetry": 0.27, "isotope": "115In", "quadrupole_coupling_size_MHz": 9.45, "highest_NQR_line_MHz": 1.57}, "Cl1": {"Vzz_1e21_V_per_m2": -1.56, "asymmetry": 0.07, "Vzz_axis": "along its bonds to In and K", "isotope": "35Cl", "quadrupole_coupling_size_MHz": 3.09, "highest_NQR_line_MHz": 1.55}, "Cl2": {"Vzz_1e21_V_per_m2": -2.09, "asymmetry": 0.16, "Vzz_axis": "along its bonds to In and K", "isotope": "35Cl", "quadrupole_coupling_size_MHz": 4.13, "highest_NQR_line_MHz": 2.07}}}, "structure": {"cell": {"a": 7.784, "b": 13.283, "c": 7.741, "beta": 108.87}, "sites": [["K", "2a", 0, 0, 0], ["Tl", "4g", 0, 0.3348, 0], ["In", "2d", 0, 0.5, 0.5], ["In", "4h", 0, 0.1687, 0.5], ["Cl", "4i", 0.2326, 0, 0.7386], ["Cl", "8j", 0.2399, 0.1617, 0.2409]], "relaxed_in": "r²SCAN+rVV10", "starting_structure": "a calculated one from the Alexandria database"}, "ground_state": {"method": "r²SCAN+rVV10", "program": "dft", "energy_above_hull_meV_per_atom": 85, "magnetic_order": "none"}, "notes_on_the_results": {"notes": ["By Löwdin's projections, Cl1's p orbital along the axis of Vzz holds 1.87 electrons, and the two across it 1.81 each on average; Cl2's p orbital along the axis of Vzz holds 1.87 electrons, and the two across it 1.81 each on average. These counts move charge from anions to cations, so they compare only between sites with like neighbours, and to about 0.03 electron. In our tests an imbalance of under 0.2 electron followed the gradient poorly."]}, "run_times": {"this_property": ["r²SCAN+rVV10 single point with electric field gradients (12 atoms, 96 k-points): 13 s on 16 vCPUs (Intel Xeon).", "r²SCAN+rVV10 single point (12 atoms, 96 k-points): 12 s on 16 vCPUs (Intel Xeon).", "Together these used 6.7 vCPU-minutes."]}}